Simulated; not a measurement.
{"title": "HCl breaking the Si–Ge dimer bond of (*Ge)(*GeCl)(*Si)SiCl, on Si₀.₅Ge₀.₅(100)-(2×1), with one Cl on each dimer atom", "sort": "cleavage of a dimer bond", "process": "chemical etching, by neutral molecules or atoms in a vacuum, with no ions, light or solvent", "equation": "(*Ge)(*GeCl)(*Si)SiCl + HCl(g) → (*Ge)(*Si)SiCl₂ + *GeHCl", "notation": "A star marks an atom that is bound to the rest of the solid, a dot a dangling bond, and (g) one molecule or atom in the gas.", "surface": "Si₀.₅Ge₀.₅(100)-(2×1), with one Cl on each dimer atom.", "molecules": ["HCl, hydrogen chloride"], "series": [{"series": "A molecule breaks one of a surface atom's bonds (the proton's relay: none; the surface: Si₀.₅Ge₀.₅(100)-(2×1), with one Cl on each dimer atom; the site: 1; the bond: to *GeCl (a dimer bond); the atom's end groups: Cl; the atom's bonds to the solid: 3)", "what_changes": "the etchant", "here": "HCl"}, {"series": "A molecule breaks one of a surface atom's bonds (the etchant: HCl; the proton's relay: none; the surface: Si₀.₅Ge₀.₅(100)-(2×1), with one Cl on each dimer atom; the site: 1; the atom's end groups: Cl; the atom's bonds to the solid: 3; the kind of bond: one to the solid)", "what_changes": "the bond", "here": "to *GeCl (a dimer bond)"}, {"series": "A molecule breaks one of a surface atom's bonds (the etchant: HCl; the proton's relay: none; the atom's end groups: Cl; the atom's bonds to the solid: 3; the kind of bond: one to the solid)", "what_changes": "the surface and its site, and where an atom has unlike bonds the one that breaks", "here": "Si₀.₅Ge₀.₅(100)-(2×1), with one Cl on each dimer atom; site 1; (*Ge)(*GeCl)(*Si)SiCl; bond to *GeCl (a dimer bond)"}, {"series": "A molecule breaks one of a surface atom's bonds (the etchant: HCl; the proton's relay: none; the surface: Si₀.₅Ge₀.₅(100)-(2×1), with one Cl on each dimer atom; the site: 1; the atom's end groups at first: Cl; the kind of bond: one to the solid; the earlier steps' gas: HCl)", "what_changes": "the number of earlier steps on that atom, and where an atom has unlike bonds the one that breaks", "here": "0, (*Ge)(*GeCl)(*Si)SiCl, bond to *GeCl (a dimer bond)"}, {"series": "A molecule breaks one of a surface atom's bonds (the etchant: HCl; the proton's relay: none; the surface: Si₀.₅Ge₀.₅(100)-(2×1), with one Cl on each dimer atom; the site: 1; the atom's end groups at first: Cl; the kind of bond: one to the solid; the earlier steps' gas: Cl₂)", "what_changes": "the number of earlier steps on that atom, and where an atom has unlike bonds the one that breaks", "here": "0, (*Ge)(*GeCl)(*Si)SiCl, bond to *GeCl (a dimer bond)"}, {"series": "A molecule breaks one of a surface atom's bonds (the etchant: HX; the proton's relay: none; the surface: Si₀.₅Ge₀.₅(100)-(2×1), with one X on each dimer atom; the site: atom 49, (*Ge)(*GeX)(*Si)SiX; the bond: to *GeX (a dimer bond); the atom's end groups: X; the atom's bonds to the solid: 3)", "what_changes": "the halogen X", "here": "Cl"}], "method": {"slab": "The slab was cut from the bulk crystal, with 7 atomic layers and an H-capped back. The lowest 2 layers and their H are held. For this record DFT relaxed all but the 32 held atoms of the slab's 80 (Ge₂₈Si₂₈H₁₆Cl₈), in a periodic cell of 11.07 by 11.07 Å at 90° (1.22 nm²) that is 27.5 Å high.", "dft": "Plane-wave PAW DFT, with a cutoff of 510 eV (around which the plane waves fade out), a 2×2 mesh of k-points shifted from Γ by 0.5 and 0.5 of a step, Gaussian smearing of 0.01 eV and a dipole correction. Each gas is one molecule in a box, at the same cutoff. Structures were converged on r²SCAN+rVV10's own forces, to 0.03 eV/Å unless a doubt says otherwise, by our optimiser, in which a learned potential only chooses the next point. Each energy is then a single point with a search for lower electronic states, magnetic ones included. The values in HSE06-D3(BJ), rev-vdW-DF2, RPBE and ωB97M-V are such single points on r²SCAN+rVV10's structures, and not those methods' own minima or saddles. RPBE has no dispersion term, so can put a state that dispersion binds, as it does a large adsorbed molecule, far too high.", "search": "Paths were searched with the potential PET-MAD (PET-MAD-S 1.6, learned from r²SCAN without spin), with D3(BJ) added. From 1 choice of reacting atoms it relaxed 97 poses with the bonds half made, tried to climb from 3 of them to saddles, and drove the bonds from 26 other starts, and found 2 paths, repeats included. 2 of the lowest paths were then tried in DFT. The record gives one that runs downhill from the gas if there is one, and otherwise the lowest, preferring those without side reactions. Each saddle has a negative curvature in DFT, and was followed down on both sides. A lower path, or another reaction altogether, may exist. Any barrier between the gas and the path's start wasn't searched for in DFT. Beside those counts, a second search from 23 new starts, with another learned potential, offered DFT one further path. The path that is given came from it.", "zero_point_terms": "They are harmonic, from the vibrations of 10 atoms at and around the reacting bonds, with all the others held.", "warnings": "The optimiser's points go through the program's interface for dynamics, which can warn of a trajectory's energy whenever the search jumps to an unrelated structure. A real change of electronic state at a given structure shows against its single point, and is then listed as a doubt."}, "known_errors": ["Where 17 saddles from the same search were set against experiments, mostly for small molecules on silicon and metals, r²SCAN+rVV10's energy from the gas was off by 0.38 eV on average (70% of their mean size), and too low in 16. Against seven measured activation energies of eliminations from silanes, halodisilanes and germanes in the gas, r²SCAN+rVV10 with zero-point terms was off by 0.18 eV on average (8%), and missed our mark on the changes between like reactions (0.28 eV off, or about 100% of their mean size). On those molecules ωB97M-V (7%) and CCSD(T) (5%) met our marks. The highest step of one atom's removal didn't predict the measured activation energies of eight whole etches of Si and SiO₂, and missed our mark. Three of those, all by halogens or their atoms, had a stage for which no path to a stable product was found, and the other five were off by 0.8 eV on average (about 80%).", "In a random 44 steps with a whole barrier, a harder search from another seed moved that by a mean 0.04 eV (3%), and lowered no highest saddle by over 0.05 eV, but in two it found only a barrier 0.3 or 0.5 eV (5 or 48%) higher. Of eight with a partial or stray path, it lowered one by 1.05 eV (75% of those barriers' mean). Of 11 with no barrier, it gave a saddle in one. ", "Energies are electronic ones, extrapolated to no smearing, with no zero-point, thermal or entropy terms and no spin–orbit coupling. They hold for this slab and coverage, and the slab's size wasn't varied for this case."], "doubts": ["The alloy is one random arrangement, with each layer half Ge and every dimer Si–Ge, whereas Ge gathers at a real face."], "reacting_bonds": {"mechanism_searched": "The reacting Si atom gains Cl, and the Ge atom from which it parts gains H.", "site_and_mechanism": "directly", "bonds_to_form": ["Si49–Cl81", "Ge52–H82"], "bonds_to_break": ["Cl81–H82", "Si49–Ge52"]}, "outcome": "One saddle was found on the path.", "values": [{"quantity": "barrier", "definition": "The energy of the saddle less that of the path's start.", "eV": {"r²SCAN+rVV10": 1.68, "HSE06-D3(BJ)": 1.75, "rev-vdW-DF2": 1.57, "RPBE": 2.18, "ωB97M-V": 1.85}, "agreement": "The slab's 4 methods with dispersion span 0.28 eV, or 17% of r²SCAN+rVV10's value.", "zero_point_term_to_add_eV": {"r²SCAN+rVV10": -0.07}}, {"quantity": "saddle's energy from the gas", "definition": "The energy of the saddle less that of the reactants apart. It's negative where the saddle lies below the gas's level.", "eV": {"r²SCAN+rVV10": 1.51, "HSE06-D3(BJ)": 1.57, "rev-vdW-DF2": 1.42, "RPBE": 2.23, "ωB97M-V": 1.69}, "agreement": "The slab's 4 methods with dispersion agree on the sign, and span 0.27 eV, or 18% of r²SCAN+rVV10's value. RPBE, without dispersion, has the same sign as r²SCAN+rVV10.", "zero_point_term_to_add_eV": {"r²SCAN+rVV10": -0.04}}, {"quantity": "reverse barrier", "definition": "The energy of the saddle less that of the path's end.", "eV": {"r²SCAN+rVV10": 1.65, "HSE06-D3(BJ)": 1.7, "rev-vdW-DF2": 1.47, "RPBE": 1.43, "ωB97M-V": 1.91}, "agreement": "The slab's 4 methods with dispersion span 0.44 eV, or 27% of r²SCAN+rVV10's value.", "zero_point_term_to_add_eV": {"r²SCAN+rVV10": -0.1}}, {"quantity": "largest rise", "definition": "Each method's own largest rise from one state to a later one, between the reactants and the products, among the states that it calculated. In r²SCAN+rVV10 it's from the path's start to the saddle.", "eV": {"r²SCAN+rVV10": 1.68, "HSE06-D3(BJ)": 1.75, "rev-vdW-DF2": 1.57, "RPBE": 2.23, "ωB97M-V": 1.85}, "agreement": "The slab's 4 methods with dispersion span 0.28 eV, or 17% of r²SCAN+rVV10's value.", "zero_point_term_to_add_eV": {"r²SCAN+rVV10": -0.07}}, {"quantity": "adsorption energy", "definition": "The energy of the path's start less that of the reactants apart. It's negative where the gas binds, before it reacts. Only places near the reacting sites were searched.", "eV": {"r²SCAN+rVV10": -0.16, "HSE06-D3(BJ)": -0.18, "rev-vdW-DF2": -0.15, "RPBE": 0.05, "ωB97M-V": -0.16}, "agreement": "The slab's 4 methods with dispersion agree on the sign, and span 0.03 eV, or 19% of r²SCAN+rVV10's value. RPBE, without dispersion, has the opposite sign to r²SCAN+rVV10.", "zero_point_term_to_add_eV": {"r²SCAN+rVV10": 0.03}}, {"quantity": "reaction energy", "definition": "The energy of the path's end less that of the reactants apart. It's negative where the step releases energy. The product is the minimum in which this path ends, and may not be the lowest.", "eV": {"r²SCAN+rVV10": -0.14, "HSE06-D3(BJ)": -0.13, "rev-vdW-DF2": -0.05, "RPBE": 0.79, "ωB97M-V": -0.21}, "agreement": "The slab's 4 methods with dispersion agree on the sign, and span 0.16 eV, or 114% of r²SCAN+rVV10's value. RPBE, without dispersion, has the opposite sign to r²SCAN+rVV10.", "zero_point_term_to_add_eV": {"r²SCAN+rVV10": 0.06}}, {"quantity": "reaction energy to the lowest product found", "definition": "The same equation's energy, to the lowest product found, which was built from another form of it by exchanging the places of unlike groups on one or two atoms, and relaxed by DFT. No path to that product was calculated. This case's series take this value. Its route or site: directly. In it Si49 is bonded to Cl81, Cl73, Si42 and Ge41; Ge52 is bonded to H82, Cl76, Ge44 and Ge45; Cl81 is bonded to Si49; H82 is bonded to Ge52.", "eV": {"r²SCAN+rVV10": -0.47, "HSE06-D3(BJ)": -0.45, "rev-vdW-DF2": -0.35, "RPBE": 0.54, "ωB97M-V": -0.6}, "agreement": "The slab's 4 methods with dispersion agree on the sign, and span 0.25 eV, or 53% of r²SCAN+rVV10's value. RPBE, without dispersion, has the opposite sign to r²SCAN+rVV10."}], "rate_constants": {"about": "log₁₀ of rates in s⁻¹ over one saddle at one site, by harmonic transition-state theory. Each takes its method's energies, and r²SCAN+rVV10's quantum vibrations of the atoms that the zero-point terms cover, with those under 50 cm⁻¹ raised to that. The spread is that of the methods with dispersion. It isn't the whole error, since tunnelling, other paths, anharmonic motion and the other atoms' entropy are left out. None is given where a barrier is too low for the theory, or from a molecule that the method binds by under 3kT. They haven't been checked against measurements, and aren't rates of growth or etching.", "tables": [{"of": "From the gas over the saddle. It's for a free site and an ideal gas at 1 Torr, and holds while adsorbed molecules mostly desorb again. None is given where they would mostly fill the site.", "rates": [{"celsius": 25, "log10_per_second": {"r²SCAN+rVV10": -22.1, "HSE06-D3(BJ)": -23.1, "rev-vdW-DF2": -20.6, "RPBE": -34.3, "ωB97M-V": -25.2}, "spread_in_decades": 4.6}, {"celsius": 250, "log10_per_second": {"r²SCAN+rVV10": -11.4, "HSE06-D3(BJ)": -11.9, "rev-vdW-DF2": -10.5, "RPBE": -18.3, "ωB97M-V": -13.1}, "spread_in_decades": 2.6}, {"celsius": 600, "log10_per_second": {"r²SCAN+rVV10": -5.5, "HSE06-D3(BJ)": -5.8, "rev-vdW-DF2": -5.0, "RPBE": -9.7, "ωB97M-V": -6.6}, "spread_in_decades": 1.6}]}, {"of": "From the path's start over the saddle. The molecule can desorb instead, so this doesn't rank gases by how readily they react.", "rates": [{"celsius": 25, "log10_per_second": {"r²SCAN+rVV10": -15.4, "HSE06-D3(BJ)": -16.8, "rev-vdW-DF2": -13.7, "RPBE": null, "ωB97M-V": -18.4}, "spread_in_decades": 4.7}, {"celsius": 250, "log10_per_second": {"r²SCAN+rVV10": null, "HSE06-D3(BJ)": -4.6, "rev-vdW-DF2": null, "RPBE": null, "ωB97M-V": null}}]}, {"of": "Backwards from the path's end over the saddle.", "rates": [{"celsius": 25, "log10_per_second": {"r²SCAN+rVV10": -13.4, "HSE06-D3(BJ)": -14.2, "rev-vdW-DF2": -10.3, "RPBE": -9.7, "ωB97M-V": -17.7}, "spread_in_decades": 7.4}, {"celsius": 250, "log10_per_second": {"r²SCAN+rVV10": -1.8, "HSE06-D3(BJ)": -2.3, "rev-vdW-DF2": -0.1, "RPBE": 0.3, "ωB97M-V": -4.3}, "spread_in_decades": 4.2}, {"celsius": 600, "log10_per_second": {"r²SCAN+rVV10": 4.4, "HSE06-D3(BJ)": 4.2, "rev-vdW-DF2": 5.5, "RPBE": 5.7, "ωB97M-V": 2.9}, "spread_in_decades": 2.6}]}]}, "states": {"about": "All of these are r²SCAN+rVV10's, unless a key names another method. An atom's number is its place in the cell, and a bonded neighbour is any atom within about 1.3 times the sum of the covalent radii, which at a saddle can be a mere contact. Energies count from the surface before the step, with any arriving gas far away. An imaginary wavenumber is from DFT's curvature along a direction that the optimiser's model gave, so its size is a lower limit. Stiff vibrations are the harmonic ones above 1300 cm⁻¹, of the atoms around the reacting bonds alone. Bader's charges are left out where their basins were doubtful, and on a slab with covalent bonds between like atoms, where their signs can mislead. Löwdin's are on another scale, and are too positive by the electrons that their orbitals miss, as their mean shows. A slab's gap and edges are those of the whole thin slab at its k-points, surface states and underside included, so they aren't the material's own. Those points omit Γ, so they can overstate even the slab's gap, and serve only to compare states. Where a molecule has no bound empty level, its LUMO is a state of its box. The dipole is the whole cell's, and is positive where its positive end is on top.", "in_order": [{"state": "the surface before the step", "is": "a minimum", "lengths_Å": {"Si49–Ge52": 2.47}, "bonded_neighbours_Å": {"Si49": "Cl73 2.05, Si42 2.36, Ge41 2.39, Ge52 2.47", "Ge52": "Cl76 2.16, Ge44 2.44, Ge45 2.45, Si49 2.47"}, "loewdin_charges_e": {"Si49": 0.42, "Ge52": 0.29, "mean of all atoms": 0.04}, "gap_eV": {"r²SCAN+rVV10": 1.48, "HSE06-D3(BJ)": 1.89}, "band_edges_from_the_vacuum_eV": {"r²SCAN+rVV10": {"highest_filled": -6.31, "lowest_empty": -4.83}, "HSE06-D3(BJ)": {"highest_filled": -6.61, "lowest_empty": -4.71}}, "dipole_e_Å": -0.9}, {"state": "the arriving gas", "is": "a molecule of HCl", "lengths_Å": {"Cl81–H82": 1.28}, "stiff_vibrations_per_cm": [2972], "bonded_neighbours_Å": {"Cl81": "H82 1.28", "H82": "Cl81 1.28"}, "loewdin_charges_e": {"Cl81": -0.19, "H82": 0.28, "mean of all atoms": 0.05}, "homo_lumo_gap_eV": {"r²SCAN+rVV10": 7.77, "HSE06-D3(BJ)": 8.29}}, {"state": "the path's start", "is": "a minimum", "energy_eV": -0.16, "lengths_Å": {"Si49–Cl81": 5.15, "Ge52–H82": 3.91, "Cl81–H82": 1.29, "Si49–Ge52": 2.47}, "stiff_vibrations_per_cm": [2853], "bonded_neighbours_Å": {"Si49": "Cl73 2.04, Si42 2.36, Ge41 2.39, Ge52 2.47", "Ge52": "Cl76 2.18, Ge44 2.44, Ge45 2.45, Si49 2.47", "Cl81": "H82 1.29", "H82": "Cl81 1.29"}, "loewdin_charges_e": {"Si49": 0.42, "Ge52": 0.28, "Cl81": -0.2, "H82": 0.25, "mean of all atoms": 0.04}, "gap_eV": {"r²SCAN+rVV10": 1.48, "HSE06-D3(BJ)": 1.9}, "dipole_e_Å": -1.1}, {"state": "the saddle", "is": "a saddle", "energy_eV": 1.51, "lengths_Å": {"Si49–Cl81": 2.32, "Ge52–H82": 1.96, "Cl81–H82": 1.42, "Si49–Ge52": 3.0}, "angles_deg": {"H82–Cl81–Si49": 73, "Ge52–Si49–Cl81": 76, "Cl81–H82–Ge52": 159, "Si49–Ge52–H82": 51}, "imaginary_wavenumber_per_cm": 771, "stiff_vibrations_per_cm": [1485], "bonded_neighbours_Å": {"Si49": "Cl73 2.11, Cl81 2.32, Si42 2.36, Ge41 2.40", "Ge52": "H82 1.96, Cl76 2.23, Ge44 2.43, Ge45 2.44", "Cl81": "H82 1.42, Si49 2.32", "H82": "Cl81 1.42, Ge52 1.96"}, "loewdin_charges_e": {"Si49": 0.56, "Ge52": 0.12, "Cl81": 0.02, "H82": 0.2, "mean of all atoms": 0.04}, "gap_eV": {"r²SCAN+rVV10": 1.42, "HSE06-D3(BJ)": 1.84}, "dipole_e_Å": -0.75}, {"state": "the path's end", "is": "a minimum", "energy_eV": -0.14, "lengths_Å": {"Si49–Cl81": 2.05, "Ge52–H82": 1.57, "Cl81–H82": 2.53, "Si49–Ge52": 3.59}, "stiff_vibrations_per_cm": [1873], "bonded_neighbours_Å": {"Si49": "Cl81 2.05, Cl73 2.07, Si42 2.38, Ge41 2.41", "Ge52": "H82 1.57, Cl76 2.14, Ge44 2.40, Ge45 2.42", "Cl81": "Si49 2.05", "H82": "Ge52 1.57"}, "loewdin_charges_e": {"Si49": 0.67, "Ge52": 0.43, "Cl81": -0.18, "H82": -0.11, "mean of all atoms": 0.04}, "gap_eV": {"r²SCAN+rVV10": 1.53, "HSE06-D3(BJ)": 1.94}, "dipole_e_Å": -0.9}]}, "structures": {"about": "Positions in Å of the reacting groups and the atoms that hold them, with the vacuum along +z. The minima and saddles are r²SCAN+rVV10's. The slab is periodic in its plane, so two bonded atoms may be printed a cell apart.", "the path's start": "Ge41 4.22 4.10 13.94; Si42 6.97 6.85 13.85; Ge44 6.83 1.41 13.92; Ge45 9.66 4.23 13.86; Si49 6.04 5.10 15.13; Ge52 7.76 3.33 15.11; Cl73 5.59 5.61 17.06; Cl76 8.32 2.84 17.16; Cl81 5.57 2.75 19.69; H82 6.44 2.78 18.75", "the saddle": "Ge41 4.22 4.04 13.93; Si42 7.02 6.85 13.84; Ge44 6.85 1.40 13.91; Ge45 9.67 4.21 13.84; Si49 5.72 5.42 15.20; Ge52 7.81 3.27 15.11; Cl73 4.33 6.85 15.88; Cl76 8.64 2.46 17.01; Cl81 6.19 5.02 17.43; H82 7.02 4.15 16.68", "the path's end": "Ge41 4.23 4.10 14.00; Si42 6.97 6.84 13.89; Ge44 6.83 1.29 13.87; Ge45 9.76 4.23 13.81; Si49 5.60 5.56 15.35; Ge52 8.09 2.98 15.02; Cl73 4.24 7.00 15.95; Cl76 8.51 2.59 17.08; Cl81 6.22 5.01 17.23; H82 6.99 4.10 15.00"}, "run_times": ["search for the step's paths with the learned potential PET-MAD and D3(BJ) (82 atoms): 1,029 s on 16 vCPUs (Intel Xeon).", "starts for a second search with the learned potential PET-MAD and D3(BJ) (82 atoms): 375 s on 8 vCPUs (AMD EPYC).", "searches for saddles and their ends with a learned potential, and not DFT (82 atoms): 104 s on one shared H100.", "single points on a second search's paths with the learned potential PET-MAD and D3(BJ) (82 atoms): 24 s on 4 vCPUs (AMD EPYC).", "r²SCAN+rVV10 relaxation, with the learned potential PET-MAD choosing the steps, 4 runs (80 to 82 atoms): 50 to 157 s each on 16 vCPUs (AMD EPYC, AMD EPYC 9755, Intel Xeon).", "r²SCAN+rVV10 single point, with a search for lower electronic states, 7 runs (80 to 82 atoms): 80 to 165 s each on 16 vCPUs (AMD EPYC, AMD EPYC 9755, Intel Xeon).", "r²SCAN+rVV10 relaxation of a molecule in the DFT code, with the learned potential PET-MAD choosing the steps (2 atoms): 11 s on 8 vCPUs (AMD EPYC).", "r²SCAN+rVV10 single point of a molecule in the DFT code, with a search for lower electronic states (2 atoms): 14 s on 8 vCPUs (AMD EPYC).", "r²SCAN+rVV10 search for saddles and their ends in the DFT code, with the learned potential PET-MAD choosing the steps (82 atoms): 466 s on 16 vCPUs (AMD EPYC).", "rev-vdW-DF2 single point, with a search for lower electronic states, 2 runs (80 to 82 atoms): 73 to 131 s each on 16 vCPUs (AMD EPYC, AMD EPYC 9755).", "RPBE single point, with a search for lower electronic states, 2 runs (80 to 82 atoms): 45 to 128 s each on 16 vCPUs (AMD EPYC, AMD EPYC 9755).", "HSE06-D3(BJ) single point, with a search for lower electronic states (82 atoms): 18 s on one H100.", "ωB97M-V single point, with a search for lower electronic states (82 atoms): 47 s on one H100.", "rev-vdW-DF2 single point of a molecule in the DFT code, with a search for lower electronic states (2 atoms): 8 s on 8 vCPUs (AMD EPYC).", "RPBE single point of a molecule in the DFT code, with a search for lower electronic states (2 atoms): 5 s on 8 vCPUs (AMD EPYC).", "HSE06-D3(BJ) single point of a molecule in the DFT code, with a search for lower electronic states (2 atoms): 11 s on 8 vCPUs (AMD EPYC).", "ωB97M-V single point of a molecule in the DFT code, with a search for lower electronic states (2 atoms): 29 s on 8 vCPUs (AMD EPYC).", "HSE06-D3(BJ) single point, with a search for lower electronic states (80 atoms): 18 s on one H200.", "ωB97M-V single point, with a search for lower electronic states (80 atoms): 41 s on one H200.", "rev-vdW-DF2 single points on 3 structures in the DFT code, with a search for lower electronic states (82 atoms): 166 s on 16 vCPUs (AMD EPYC).", "RPBE single points on 3 structures in the DFT code, with a search for lower electronic states (82 atoms): 158 s on 16 vCPUs (AMD EPYC).", "HSE06-D3(BJ) single points on 3 structures in the DFT code, with a search for lower electronic states (82 atoms): 47 s on one H200.", "ωB97M-V single points on 3 structures in the DFT code, with a search for lower electronic states (82 atoms): 128 s on one H200.", "r²SCAN+rVV10 force constants by finite differences in the DFT code, 4 runs (80 to 82 atoms): 515 to 608 s each on 16 vCPUs (AMD EPYC, Intel Xeon).", "r²SCAN+rVV10 force constants by finite differences in the DFT code (2 atoms): 21 s on 8 vCPUs (AMD EPYC)."]}